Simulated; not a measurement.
{"material": "amorphous Ti₆₄Nb₂₂Hf₁₄ oxide", "family": "optical oxide films and glasses", "design": {"base": "Ti", "second": "Hf", "second_percent": 14, "third": "Nb", "third_percent": 22, "fourth": null, "fourth_percent": 0}, "nominal_atomic_percent": {"Hf": 4.5, "Nb": 7.07, "O": 67.85, "Ti": 20.58}, "method": "One cell of this glass, which learned potentials quenched from the melt and DFT then relaxed. One cell's values scatter about the glass's. Springs kept the hot anions from pairing. So fast a quench leaves more disorder than a real glass has, and the composition may really crystallise or unmix. VASP then calculated the cells in r²SCAN+rVV10 at one k-point, without spin. A cell counts as relaxed if no force is over 0.15 eV/Å. A learned potential proposes how the ions follow a strain or a field, and directions in which it slides are pinned. That can leave one cell's modulus a fifth too high. The moduli are Voigt's averages, an upper bound. Neighbours are counted within 1.32 times the cation's usual distance to its three nearest anions, and their means are over the cations. The mean bond length averages each kind of bond's median. The formation energy is from the elements' crystals and molecules, whose runs had their own cutoff and k-meshes, with no correction. The electrons' responses are plain r²SCAN's. The spectrum is of independent electrons on a finer mesh, with the empty bands raised by HSE06's shift. Tauc's line is fitted where α is 30,000 to 200,000 per cm, and no gap is given where it ends well below the cells' lowest transitions. The index is at 633 nm, from ε∞ in a finite field, with that spectrum's dispersion.", "check_against_measurements": {"summary": "Against measurements on dense films and bulk glasses of oxides and oxynitrides, this method's mean error, and its root-mean-square error in a change, were: density 1% low and 5% (45 cases); Young's modulus 18% low and 21% (29 cases); index 1% high and 3% (34 cases); dielectric constant κ 3% low and 37% (76 cases); Tauc gap 13% low and 23% (31 cases, and 1 with no value). Over amorphous materials of all sorts, they were 1% high and 2% for 50 bond lengths, and 1% high and 13% for 53 coordination numbers. No formation energy or thermal conductivity was compared.", "properties": {"density": {"bar": "met", "least_change_taken_as_resolved": "12%"}, "Young's modulus": {"bar": "missed, with an error in a change of 21% (23% among films), against a bar of 11% and 64% for predicting no change", "least_change_taken_as_resolved": "26%"}, "refractive index": {"bar": "missed, with an error in a change of 4.1% among films, against a bar of 3.5% and 19% for predicting no change", "least_change_taken_as_resolved": "7%"}, "dielectric constant κ": {"bar": "missed, with an error in a change of 37% (45% among films), against a bar of 15% and 90% for predicting no change", "least_change_taken_as_resolved": "57%"}, "Tauc gap": {"bar": "missed, with an error in a change of 23%, against a bar of 9% and 39% for predicting no change", "least_change_taken_as_resolved": "26%"}, "mean bond length": {"bar": "missed, with an error in a change of 2.7% among films, against a bar of 2% and 22% for predicting no change", "least_change_taken_as_resolved": "4%"}, "mean coordination number": {"bar": "missed, with an error in a change of 13% (15% among films), against a bar of 10% and 69% for predicting no change", "least_change_taken_as_resolved": "17%"}}}, "atoms_in_the_cell": {"Hf": 5, "Nb": 6, "O": 67, "Ti": 21}, "density_g_per_cm3": 5.04, "youngs_modulus_gpa": 107.209, "mean_coordination": 5.75, "mean_bond_length_angstrom": 1.973, "formation_energy_ev_per_atom": -3.254, "static_dielectric_constant": 26.258, "refractive_index": 2.352, "tauc_gap_ev": 4.084, "bulk_modulus_gpa": 97.653, "shear_modulus_gpa": 40.701, "electronic_dielectric_constant": 5.226, "hse06_gap_between_levels_at_gamma_ev": 4.065, "failures": [], "structure_from_the_learned_potential": {"cubic_cell_side_angstrom": 10.553, "positions_angstrom": {"Hf": [[7.626, 4.995, 9.413], [3.046, 0.937, 5.186], [6.043, 10.542, 5.916], [5.478, 9.444, 2.072], [7.462, 7.574, 7.222]], "Nb": [[10.354, 8.655, 8.349], [1.315, 3.255, 3.776], [10.178, 3.612, 1.082], [2.757, 4.127, 0.281], [1.979, 9.961, 1.181], [2.818, 7.77, 4.654]], "O": [[3.383, 6.076, 4.025], [3.624, 3.751, 9.243], [8.296, 0.917, 2.951], [3.274, 5.481, 7.296], [8.315, 3.237, 1.369], [6.174, 4.013, 10.313], [9.472, 8.264, 4.115], [3.711, 5.304, 1.365], [4.954, 7.657, 1.148], [7.767, 3.574, 7.958], [1.622, 3.572, 1.908], [1.083, 7.105, 8.04], [3.592, 10.365, 1.976], [2.204, 0.637, 10.32], [0.508, 10.259, 2.272], [7.064, 1.443, 10.01], [2.841, 9.092, 8.547], [7.195, 8.824, 2.943], [3.633, 7.879, 6.28], [0.65, 4.227, 7.606], [1.142, 1.902, 5.179], [9.662, 8.011, 1.672], [4.042, 2.608, 0.907], [4.752, 0.486, 9.509], [6.154, 6.178, 3.301], [7.349, 1.47, 5.537], [4.299, 8.317, 3.435], [1.049, 3.071, 10.221], [6.469, 9.164, 0.16], [9.543, 2.561, 6.044], [6.045, 0.918, 1.8], [3.049, 2.227, 3.567], [9.8, 0.062, 4.604], [5.504, 3.482, 3.215], [1.357, 7.311, 2.731], [1.741, 1.396, 8.032], [7.907, 3.63, 4.272], [8.999, 6.107, 8.022], [10.188, 2.763, 3.111], [8.569, 10.092, 1.002], [5.329, 2.593, 8.018], [8.748, 6.049, 3.627], [9.874, 1.636, 0.541], [5.414, 4.217, 5.867], [4.035, 6.905, 9.411], [7.396, 6.747, 0.125], [4.16, 0.236, 6.783], [9.552, 4.594, 10.04], [10.121, 7.335, 9.999], [9.856, 1.756, 8.255], [2.062, 9.741, 4.737], [0.086, 9.992, 9.657], [7.179, 0.376, 7.645], [10.429, 5.426, 1.894], [6.395, 6.257, 8.426], [0.705, 9.767, 7.073], [0.981, 7.411, 5.203], [3.017, 2.792, 6.329], [7.202, 6.292, 5.644], [0.848, 4.889, 4.459], [1.99, 8.273, 0.501], [8.408, 8.765, 8.942], [5.906, 8.699, 8.294], [6.85, 8.778, 5.614], [9.331, 8.392, 6.678], [1.485, 5.604, 10.305], [4.912, 0.598, 4.297]], "Ti": [[0.696, 6.933, 0.978], [10.537, 6.473, 3.719], [3.173, 0.182, 8.494], [0.11, 9.253, 5.41], [8.49, 8.275, 0.265], [8.734, 2.054, 4.378], [4.5, 6.494, 2.573], [7.962, 1.408, 1.126], [4.164, 3.846, 7.175], [9.277, 9.751, 2.797], [3.021, 7.125, 7.924], [5.269, 2.574, 9.809], [0.679, 2.539, 6.983], [6.438, 4.63, 4.494], [7.618, 7.355, 4.126], [0.056, 5.575, 8.699], [0.462, 1.293, 9.662], [5.678, 7.471, 9.816], [8.205, 2.041, 7.313], [4.737, 2.048, 2.598], [6.412, 10.336, 9.243]]}}, "structure_relaxed_by_dft": {"cubic_cell_side_angstrom": 10.513, "positions_angstrom": {"Hf": [[7.586, 4.966, 9.391], [3.022, 0.874, 5.106], [6.031, 10.51, 5.88], [5.447, 9.434, 2.105], [7.416, 7.529, 7.214]], "Nb": [[10.291, 8.637, 8.339], [1.356, 3.236, 3.777], [10.15, 3.607, 1.09], [2.758, 4.13, 0.272], [1.958, 9.948, 1.173], [2.787, 7.686, 4.613]], "O": [[3.41, 5.996, 4.011], [3.579, 3.706, 9.17], [8.271, 0.934, 2.919], [3.224, 5.466, 7.268], [8.273, 3.242, 1.35], [6.146, 3.96, 10.267], [9.441, 8.229, 4.112], [3.767, 5.291, 1.319], [4.914, 7.657, 1.16], [7.74, 3.569, 7.912], [1.659, 3.623, 1.924], [1.061, 7.101, 8.018], [3.577, 10.345, 1.959], [2.215, 0.664, 10.277], [0.49, 10.231, 2.285], [7.08, 1.429, 9.931], [2.846, 9.069, 8.513], [7.196, 8.808, 2.933], [3.617, 7.842, 6.243], [0.648, 4.208, 7.604], [1.122, 1.793, 5.092], [9.604, 7.949, 1.718], [4.026, 2.603, 0.877], [4.775, 0.468, 9.468], [6.18, 6.169, 3.269], [7.324, 1.479, 5.505], [4.265, 8.276, 3.427], [1.048, 3.078, 10.194], [6.45, 9.121, 0.195], [9.538, 2.582, 6.001], [6.032, 0.926, 1.749], [3.056, 2.181, 3.519], [9.702, 0.06, 4.606], [5.468, 3.505, 3.168], [1.386, 7.255, 2.767], [1.751, 1.395, 7.994], [7.869, 3.617, 4.251], [8.954, 6.115, 8.001], [10.175, 2.773, 3.088], [8.564, 10.048, 0.982], [5.261, 2.559, 7.934], [8.728, 5.985, 3.724], [9.855, 1.642, 0.55], [5.347, 4.182, 5.818], [3.989, 6.864, 9.392], [7.343, 6.704, 0.141], [4.134, 0.266, 6.72], [9.513, 4.608, 10.021], [10.078, 7.33, 9.989], [9.83, 1.743, 8.204], [2.045, 9.665, 4.686], [0.106, 9.968, 9.639], [7.174, 0.357, 7.591], [10.376, 5.411, 1.925], [6.341, 6.218, 8.407], [0.693, 9.749, 7.057], [0.963, 7.365, 5.238], [2.878, 2.829, 6.242], [7.133, 6.259, 5.638], [0.853, 4.843, 4.503], [1.972, 8.252, 0.521], [8.345, 8.76, 8.937], [5.869, 8.654, 8.269], [6.835, 8.74, 5.586], [9.274, 8.386, 6.669], [1.479, 5.604, 10.287], [4.921, 0.523, 4.216]], "Ti": [[0.687, 6.909, 1.009], [10.488, 6.412, 3.761], [3.198, 0.205, 8.461], [0.099, 9.212, 5.411], [8.438, 8.23, 0.311], [8.728, 2.048, 4.354], [4.514, 6.452, 2.56], [7.948, 1.414, 1.101], [4.093, 3.834, 7.118], [9.237, 9.723, 2.802], [2.995, 7.122, 7.892], [5.226, 2.538, 9.738], [0.746, 2.548, 6.901], [6.421, 4.626, 4.478], [7.596, 7.353, 4.136], [0.054, 5.561, 8.675], [0.467, 1.314, 9.602], [5.626, 7.438, 9.804], [8.195, 2.034, 7.275], [4.732, 2.053, 2.555], [6.464, 10.267, 9.215]]}}, "run_times": ["melt and quench on the learned potential PET-MAD-S 1.6 (with VASP's single points, to correct its pressure), 6 runs (99 to 103 atoms): 9,318 to 10,153 s each on 4 vCPUs (AMD EPYC).", "r²SCAN+rVV10 relaxation in VASP, 6 runs (99 to 103 atoms): 413 to 1,460 s each on 16 vCPUs (AMD EPYC, Intel Xeon).", "r²SCAN response to a field in VASP, 4 runs (99 to 103 atoms): 1,670 to 3,171 s each on 16 vCPUs (AMD EPYC, Intel Xeon).", "r²SCAN response to a field in VASP (again, by damped steps, as the Born charges had missed their sum rule) (103 atoms): 3,724 s on 16 vCPUs (Intel Xeon).", "r²SCAN+rVV10 force constants in VASP, 4 runs (99 to 103 atoms): 898 to 1,742 s each on 16 vCPUs (AMD EPYC).", "r²SCAN+rVV10 elastic constants in VASP, 6 runs (99 to 103 atoms): 1,043 to 2,663 s each on 16 vCPUs (AMD EPYC, Intel Xeon).", "HSE06 levels in VASP, 4 runs (99 to 103 atoms): 226 to 417 s each on 16 vCPUs (AMD EPYC, Intel Xeon).", "r²SCAN optical spectrum in VASP, 4 runs (99 to 103 atoms): 618 to 1,084 s each on 16 vCPUs (AMD EPYC, Intel Xeon)."]}